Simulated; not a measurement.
{"formula": "Rb2Ce2MgS6", "space_group": "C2/m", "property": "band gap", "method": {"name": "HSE06, without phonons or spin–orbit coupling, but for the values that name the coupling", "program": "dft", "known_error": "In our three tests on gaps that end in an empty f level, HSE06 without spin–orbit coupling lay 0 to 1.1 eV above the measured optical gap."}, "notes": ["HSE06's band edges were sought on its k-mesh, at points where the ground state's bands lie at or near their edges, and where its own levels pointed to a narrower gap. So a place that symmetry doesn't fix is usually taken from those bands, and is only rough.", "Coordinates of k are in the reciprocal axes of the conventional cell.", "The remaining notes are on the crystal's structure and ground state.", "r²SCAN leaves the 4f electron of trivalent Ce at the Fermi level, which can make an insulator a metal. A partly filled 4f shell has several states in r²SCAN, and a calculation can end in one that is up to 0.1 eV per atom above the lowest."], "caution": "The crystal's structure or ground state is in some doubt; see the notes after the results.", "structure": {"cell": {"a": 6.907, "b": 11.95, "c": 8.047, "beta": 106.32}, "sites": [["Rb", "4g", 0, 0.1646, 0], ["Ce", "4h", 0, 0.3339, 0.5], ["Mg", "2c", 0, 0, 0.5], ["S", "4i", 0.2634, 0, 0.3162], ["S", "8j", 0.226, 0.1659, 0.6867]], "relaxed_in": "r²SCAN+rVV10", "starting_structure": "a calculated one from the Alexandria database"}, "values": {"band_gap_eV": 2.53, "gap_type": "indirect, but nearly direct", "valence_top_at": "near k = (0.33, 0.33, 0)", "conduction_bottom_at": "zone-boundary point k = (0, 0, 0.5)", "least_direct_gap_eV": 2.56, "least_direct_gap_at": "zone-boundary point k = (0, 0, 0.5)", "band_gap_with_spin_orbit_eV": 2.46}, "ground_state": {"method": "r²SCAN+rVV10", "program": "dft", "energy_above_hull_meV_per_atom": 61, "band_gap_eV": 1.55, "magnetic_order": "none"}, "notes_on_the_results": {"notes": ["The gap with spin–orbit coupling is HSE06's, less the 0.07 eV that the coupling takes from the gap in r²SCAN on this structure.", "The remaining notes are on the crystal's structure and ground state.", "Its Ce comes out tetravalent, with no moment, which is doubtful in a compound without N, O, F or Cl: in our tests Ce was trivalent in all 30 such compounds that had a gap and a measured structure, though most of their formulas ask for that. So the real crystal, if it exists, may have moments on Ce, and then a narrower gap or none, whatever the method's usual error."]}, "run_times": {"this_property": ["HSE06 single point with band energies (11 atoms, 30 k-points, bands at 8 k-points): 2.6 min on 16 vCPUs (Intel Xeon).", "r²SCAN single point, 2 runs (11 atoms): 9 s (30 k-points) and 17 s (128 k-points) on 4 vCPUs (Intel Xeon).", "r²SCAN single point with band energies, 2 runs (11 atoms, 30 k-points): 8 s (bands at 77 k-points) and 8 s (bands at 60 k-points) on 16 vCPUs (Intel Xeon).", "r²SCAN+SOC single point with band energies (11 atoms, 30 k-points, with a search for the band edges over many further k-points): 14 s on 16 vCPUs (Intel Xeon).", "Together these used 52 vCPU-minutes.", "Of these, the runs added for a study of the band edges with spin–orbit coupling (methods run: r²SCAN, r²SCAN+SOC) used 9.7 vCPU-minutes.", "A calculation may also rest on runs that weren't added for it."]}}